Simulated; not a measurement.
{"formula": "Bi2Cu4S5", "space_group": "R-3m", "property": "band gap", "method": {"name": "HSE06, without phonons or spin–orbit coupling, but for the values that name the coupling", "program": "dft", "known_error": "In our tests HSE06 closed several narrow gaps, of up to 0.3 eV, and an optical one of 0.75 eV. A zero can also be false where the real crystal has a lower symmetry."}, "notes": ["The calculation keeps the crystal's symmetry, so it could miss a gap that needs orbitals or charges to order, or atoms to pair."], "structure": {"cell": {"a": 3.744, "c": 52.335}, "sites": [["Bi", "6c", 0, 0, 0.3717], ["Cu", "6c", 0, 0, 0.0946], ["Cu", "6c", 0, 0, 0.1843], ["S", "3a", 0, 0, 0], ["S", "6c", 0, 0, 0.1371], ["S", "6c", 0, 0, 0.2564]], "relaxed_in": "r²SCAN", "starting_structure": "a calculated one from the Alexandria database"}, "values": {"band_gap_eV": 0.0, "band_gap_with_spin_orbit_eV": 0.0}, "ground_state": {"method": "r²SCAN", "program": "dft", "energy_above_hull_meV_per_atom": 118, "band_gap_eV": 0.0, "band_gap_with_spin_orbit_eV": 0.0, "magnetic_order": "none"}, "notes_on_the_results": {"notes": ["When HSE06 is made self-consistent with spin–orbit coupling, there is still no gap."]}, "run_times": {"this_property": ["HSE06 single point with band energies (11 atoms, 100 k-points, bands at 6 k-points): 51 min on 16 vCPUs (AMD EPYC).", "HSE06 single point (11 atoms, 100 k-points): 35 min on 16 vCPUs (AMD EPYC).", "r²SCAN+SOC single point with band energies (11 atoms, 169 k-points, with a search for the band edges over many further k-points): 16 s on 16 vCPUs (AMD EPYC).", "HSE06+SOC single point with band energies (11 atoms, 100 k-points, bands at 3 k-points): 2.2 h on 32 vCPUs (AMD EPYC).", "Together these used 93 vCPU-hours."]}}